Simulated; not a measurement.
{"formula": "MgCrN2", "space_group": "P6_3/mmc", "property": "electronic permittivity and Born charges", "method": {"name": "HSE06 perturbation theory, with the ions held, on the structure from r²SCAN, in its magnetic order and averaged over that order's domains", "program": "dft", "known_error": "In our tests of HSE06 on 15 magnetic insulators, beside four in which it gave no value or didn't finish, the electronic permittivity was typically 6% from the measured one, and no crystal's mean error was much over 10%, except in two compounds of Eu, whose values were 20 and 51% too high."}, "notes": ["The indices and the reflectance, at normal incidence, hold well below the gap and above the vibrations, and the polarisability is by Clausius and Mossotti's relation. A single permittivity is a mean over directions, and the single index and the reflectance follow from the mean electronic permittivity. The principal indices are listed lowest first, and the birefringence is their spread.", "Tensors have x along a and y in the plane of a and b, and a Born tensor is that of the atom at its site's listed position, with a row for each direction of the field.", "The structure's stability wasn't tested in HSE06.", "The remaining notes are on the crystal's structure and ground state.", "A non-collinear magnetic order, of which none was calculated, may be lower.", "r²SCAN can choose the wrong magnetic order, or give one to a crystal that really has none."], "caution": "Some of these results are doubtful; see the notes after them.", "values": {"electronic_permittivity": 16.6, "refractive_index": 4.07, "principal_refractive_indices": [2.642, 4.623, 4.623], "birefringence": 1.98, "reflectance_below_the_gap": 0.367, "electronic_polarisability_Å3_per_formula_unit": 6.94, "electronic_permittivity_tensor": [[21.4, 0, 0], [0, 21.4, 0], [0, 0, 6.98]], "born_charges_e": [{"site": "Mg", "mean": 2.44, "tensor": [[1.99, 0, 0], [0, 1.99, 0], [0, 0, 3.33]]}, {"site": "Cr", "mean": 0.4, "tensor": [[0.33, 0, 0], [0, 0.33, 0], [0, 0, 0.55]]}, {"site": "N", "mean": -1.42, "tensor": [[-1.16, 0, 0], [0, -1.16, 0], [0, 0, -1.94]]}]}, "structure": {"cell": {"a": 2.801, "c": 10.203}, "sites": [["Mg", "2a", 0, 0, 0], ["Cr", "2c", "1/3", "2/3", 0.25], ["N", "4f", "1/3", "2/3", 0.634]], "relaxed_in": "r²SCAN", "starting_structure": "a calculated one from the Open Quantum Materials Database"}, "ground_state": {"method": "r²SCAN", "program": "dft", "energy_above_hull_meV_per_atom": 54, "magnetic_order": "antiferromagnetic"}, "notes_on_the_results": {"notes": ["Where the gap without exact exchange is narrow or closed, as it is here, HSE06's electronic permittivity can be far off.", "The remaining notes are on the crystal's structure and ground state.", "Another structure of this formula, one built by analogy with a form of MgMnN₂, in space group C2/m, lies 19 meV per atom below the crystal.", "Without a U, the gap in r²SCAN of a compound with moments on an open d shell can be several times too narrow."]}, "run_times": {"this_property": ["HSE06 single point (32 atoms, 36 k-points, spin-polarised): 1.8 min on 16 vCPUs (Intel Xeon).", "HSE06 DFPT permittivity and Born charges with their ground state (32 atoms, 36 k-points, further k-points of its own for the field's response, spin-polarised): 14 min on 32 vCPUs (Intel Xeon).", "Together these used 7.8 vCPU-hours."]}}